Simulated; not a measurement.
{"series": "The resistance of the Σ37 (750)[001] symmetric tilt boundary in cubic conductors", "what_changes": "the conductor, and with it any crystal structure and the boundary's lowest form, such as which element lies on its plane", "about": "These values are gathered from the members' own records, and the series may have further members that aren't given here. A pair of members is compared in the methods that have both. The methods disagree on it if two put it in opposite orders, each by more than any stated margin, and it's otherwise too close to tell if one is within that margin. Signs are counted likewise. A percentage is null where the mean size is within the margin. Agreement between methods doesn't show that they're right.", "quantities": [{"quantity": "the specific resistance at 300 K, in fΩ m²", "methods_and_checks": [{"for": ["Cu (fcc)", "Al (fcc)", "Mo (bcc)", "Nb (bcc)", "Rh (fcc)"], "about": "Landauer transmission from plane-wave DFT, in r²SCAN, PBEsol and LAK (the meta-GGA of Lebeda, Aschebrock and Kümmel), across one flat, ordered boundary that r²SCAN relaxed from potentials' proposals. The resistance leaves out the perfect crystals' ballistic one. This method missed its lab check. As a share of what measured polycrystals show for each boundary crossed, which is itself uncertain by up to twofold, the median resistance of clean coincidence boundaries was about 90% in Al, 20% in Cu and 20% in Ni. Against less certain measurements it was about 50% in Au and 80% in Mo. Aluminium's coherent twin resisted 9 times as much as in its one measurement, in each of two programs. Earlier studies by this method missed too, as real boundaries in bulk metals resisted more than the calculated ones."}, {"for": ["Ta (bcc)", "W (bcc)"], "about": "Landauer transmission from plane-wave DFT, in r²SCAN, PBEsol, LAK (the meta-GGA of Lebeda, Aschebrock and Kümmel) and PBEsol+SOC (with spin–orbit coupling), across one flat, ordered boundary that r²SCAN relaxed from potentials' proposals. The resistance leaves out the perfect crystals' ballistic one. This method missed its lab check. As a share of what measured polycrystals show for each boundary crossed, which is itself uncertain by up to twofold, the median resistance of clean coincidence boundaries was about 90% in Al, 20% in Cu and 20% in Ni. Against less certain measurements it was about 50% in Au and 80% in Mo. Aluminium's coherent twin resisted 9 times as much as in its one measurement, in each of two programs. Earlier studies by this method missed too, as real boundaries in bulk metals resisted more than the calculated ones."}, {"for": ["V (bcc)"], "about": "The resistance leaves out the perfect crystals' ballistic one. This method missed its lab check. As a share of what measured polycrystals show for each boundary crossed, which is itself uncertain by up to twofold, the median resistance of clean coincidence boundaries was about 90% in Al, 20% in Cu and 20% in Ni. Against less certain measurements it was about 50% in Au and 80% in Mo. Aluminium's coherent twin resisted 9 times as much as in its one measurement, in each of two programs. Earlier studies by this method missed too, as real boundaries in bulk metals resisted more than the calculated ones."}], "members": [{"member": "Cu (fcc)", "r²SCAN": 0.0943, "PBEsol": 0.0932, "LAK": 0.0964}, {"member": "Al (fcc)", "r²SCAN": 0.378, "PBEsol": 0.332, "LAK": 0.389}, {"member": "Mo (bcc)", "r²SCAN": 0.64, "PBEsol": 0.605, "LAK": 0.692}, {"member": "Nb (bcc)", "r²SCAN": 0.484, "PBEsol": 0.474, "LAK": 0.497}, {"member": "Rh (fcc)", "note": "In the transmission's longer slab r²SCAN leaves a force of 0.10 eV/Å on a relaxed atom.", "r²SCAN": 0.238, "PBEsol": 0.243, "LAK": 0.233}, {"member": "Ta (bcc)", "r²SCAN": 0.541, "PBEsol": 0.512, "LAK": 0.582, "PBEsol+SOC": 0.524}, {"member": "V (bcc)"}, {"member": "W (bcc)", "r²SCAN": 1.33, "PBEsol": 1.13, "LAK": 1.71, "PBEsol+SOC": 1.35}]}]}